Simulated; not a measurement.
{"formula": "YAu8Zn2", "space_group": "C2/m", "property": "relaxed structure and formation energy", "method": {"name": "r²SCAN", "program": "dft", "known_error": "On alloys and other crystals with few anions or none in our tests, it missed measured formation enthalpies by 0.05 eV per atom and volumes by 1.5% on average. Its competing phases and elements may have used any of our builds. Put on one zero, their energies agreed within 0.13 meV per atom in nine of ten, but about one magnetic run in fifty ended in another state."}, "notes": ["A learned potential took the relaxation's first steps, and DFT finished it. No distortion of lower symmetry was looked for, except any that an order of spins or orbitals brings, so the crystal may be unstable against one.", "The values with spin–orbit coupling rest on a further run, with no atom moved. All the others leave it out.", "The hull is built from a list of measured and predicted phases of these elements, in the same method. Most of those were relaxed by a learned potential and then loosely by DFT, which in a few left the potential's cell as it was.", "In our tests the cohesive energies of 22 transition metals missed by 0.4 eV per atom on average, and a compound carries its elements' errors in proportion.", "The states at the Fermi level are averaged over about 0.1 eV.", "A label such as Au1 counts that element's sites, in the structure's order.", "The formation energy is relative to hcp Y (ferromagnetic in r²SCAN, unlike the real metal; the moments lower that metal by about 40 meV per Y atom), fcc Au and hcp Zn.", "Our list of phases has no other structure of this formula, so none was compared."], "structure": {"cell": {"a": 14.8, "b": 4.057, "c": 6.895, "beta": 109.76}, "sites": [["Y", "2a", 0, 0, 0], ["Au", "4i", 0.1085, 0, 0.4682], ["Au", "4i", 0.1805, 0, 0.9171], ["Au", "4i", 0.3476, 0, 0.7741], ["Au", "4i", 0.4578, 0, 0.2792], ["Zn", "4i", 0.2801, 0, 0.334]], "relaxed_in": "r²SCAN", "before_relaxation": {"source": "a calculated one from the Alexandria database", "space_group": "C2/m", "cell": {"a": 14.642, "b": 4.22, "c": 6.937, "beta": 110.53}, "sites": [["Y", "2a", 0, 0, 0], ["Au", "4i", 0.1065, 0, 0.4685], ["Au", "4i", 0.1824, 0, 0.9162], ["Au", "4i", 0.3497, 0, 0.7733], ["Au", "4i", 0.4564, 0, 0.2749], ["Zn", "4i", 0.2782, 0, 0.3378]]}}, "values": {"formation_energy_eV_per_atom": -0.356, "energy_above_hull_meV_per_atom": 22, "cohesive_energy_eV_per_atom": 3.49, "band_gap_eV": 0.0, "states_at_fermi_level_per_eV_per_atom": 0.21, "unenhanced_sommerfeld_coefficient_mJ_per_K2_per_mol_of_atoms": 0.5, "density_g_per_cm3": 15.31, "volume_Å3_per_atom": 17.71, "magnetic_order": "none", "formation_energy_with_spin_orbit_eV_per_atom": -0.363, "band_gap_with_spin_orbit_eV": 0.0, "states_at_fermi_level_with_spin_orbit_per_eV_per_atom": 0.21, "dimensions_of_bonding": 3, "is_polar": false, "nearest_neighbours_Å": {"Au–Zn": 2.68, "Y–Au": 2.92}, "neighbours": {"Y": "12 Au at 2.92 to 3.08 Å [cuboctahedron]", "Au1": "3 Zn (2 at 2.68 and 1 at 2.98 Å), 9 Au at 2.84 to 3.45 Å and 1 Y at 3.08 Å", "Au2": "3 Zn (1 at 2.75 and 2 at 2.85 Å), 8 Au at 2.84 to 3.07 Å and 1 Y at 2.92 Å [cuboctahedron]", "Au3": "3 Zn (2 at 2.70 and 1 at 2.86 Å), 7 Au at 2.84 to 3.31 Å and 2 Y at 3.04 Å", "Au4": "1 Zn at 2.78 Å, 9 Au at 2.87 to 3.31 Å and 2 Y at 3.00 Å [cuboctahedron]", "Zn": "10 Au at 2.68 to 2.98 Å"}, "shortest_distances_of_other_pairs_Å": {"Zn–Zn": 3.39}, "lowest_mixture_of_other_formulas": [{"formula": "Au3Zn", "space_group": "Cmce", "share_of_atoms": 0.455, "formation_energy_eV_per_atom": -0.149, "structure_is_from": "the Materials Project"}, {"formula": "YAu3", "space_group": "Pmmn", "share_of_atoms": 0.364, "formation_energy_eV_per_atom": -0.759, "structure_is_from": "the Materials Project"}, {"formula": "Au5Zn3", "space_group": "Ibam", "share_of_atoms": 0.182, "formation_energy_eV_per_atom": -0.192, "structure_is_from": "the Materials Project"}], "energy_above_that_mixture_meV_per_atom": 22}, "notes_on_the_results": {"notes": ["No lower state came from starting with parallel spins."]}, "run_times": {"relaxation_and_ground_state": ["The learned potential PET-MAD, first guess at the structure, which DFT may not use (11 atoms): 14 s on 4 vCPUs (AMD EPYC).", "r²SCAN single point, 2 runs (11 atoms): 15 s (48 k-points, spin-polarised) and 16 s (160 k-points, light settings) on 4 vCPUs (AMD EPYC).", "r²SCAN single point, 3 runs (11 atoms): from 9 s (160 k-points, spin-polarised, light settings) to 12 s (480 k-points) on 16 vCPUs (AMD EPYC), summing to 30 s.", "r²SCAN relaxation (11 atoms, 200 k-points, 6 steps): 15 s on 16 vCPUs (AMD EPYC).", "r²SCAN single point with band energies (11 atoms, 240 k-points, bands at 333 k-points): 14 s on 16 vCPUs (AMD EPYC).", "r²SCAN single point with density of states (11 atoms, 135 k-points, 1,080-point k-mesh for the density of states): 13 s on 16 vCPUs (AMD EPYC).", "r²SCAN+SOC single point with density of states (11 atoms, 135 k-points, 1,080-point k-mesh for the density of states): 67 s on 16 vCPUs (AMD EPYC).", "Together these used 40 vCPU-minutes."]}}